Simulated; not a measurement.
{"formula": "Ag2GeSe2S", "space_group": "Cmc2_1", "property": "Seebeck coefficient against doping and temperature", "of": {"carriers": "electrons"}, "method": {"name": "Boltzmann equation at a constant relaxation time, on r²SCAN's bands with spin–orbit coupling and without rVV10", "program": "The DFT code and BoltzTraP2 26.3.1", "known_error": "In our tests on 18 doped crystals with gaps under 1 eV in r²SCAN, it missed 76 measured coefficients by 24 μV/K in the median, and nine in ten by under 100."}, "notes": ["BoltzTraP2 interpolated the bands from 141 k-points that symmetry leaves distinct, and misses further points near the edges by about 3 meV.", "The undoped values hang on the gap, and the coefficient above all on the assumption that electrons and holes have the same relaxation time. At 300 K they hold only for a perfect crystal, since a real one's defects can outnumber so few carriers. At 300 K the coefficient can be tens of μV/K off, since the sums count no state over 18 kT from the Fermi level.", "Each mass is that of one parabolic band with as many electrons and the same conductivity or Seebeck coefficient. Those are of the electrons alone, and count the undoped crystal's own among them.", "The values without an axis are for grains of all orientations side by side.", "While one sign of carrier conducts, the coefficient depends on how the relaxation time changes with energy, and not on its length. The second set of values has scattering in proportion to the density of states, which in doped crystals missed measurements by more, nearly always falling short, and sometimes had the wrong sign.", "The highest power factor is sought among the dopings of 10¹⁷ to 10²¹ per cm³ that give the coefficient the carriers' own sign, and leave the Fermi level within 0.5 eV of the gap.", "Doping only moves the Fermi level in the static crystal's bands, which is crude at 10²¹ per cm³. Phonon drag and polarons are left out, and whether the crystal can be so doped or so heated isn't calculated.", "The remaining notes are on the crystal's structure and ground state.", "r²SCAN+rVV10 puts Cu's and Ag's filled d levels too high, so such a compound's gap is typically 0.6 to 1.1 eV too narrow, and can close."], "caution": "Some of these results are doubtful; see the notes after them.", "structure": {"cell": {"a": 12.096, "b": 7.22, "c": 6.564}, "sites": [["Ag", "8b", 0.1376, 0.1498, 0], ["Ge", "4a", 0, 0.3439, 0.475], ["Se", "8b", 0.1633, 0.1955, 0.3924], ["S", "4a", 0, 0.3657, 0.8344]], "relaxed_in": "r²SCAN+rVV10", "starting_structure": "a calculated one from the Alexandria database"}, "values": {"net_doping_per_cm3": [1e+18, 1e+19, 1e+20, 1e+21], "seebeck_coefficient_microvolt_per_K": {"300 K": [-236, -86, -25, null], "600 K": [-322, -154, -52, null], "900 K": [-238, -203, -87, null]}, "seebeck_coefficient_with_scattering_by_density_of_states_microvolt_per_K": {"300 K": [-181, -43, 6, null], "600 K": [-262, -92, 7, null], "900 K": [-243, -134, -5, null]}, "seebeck_coefficient_by_axis_microvolt_per_K": {"a": {"300 K": [-237, -87, -24, null], "600 K": [-315, -155, -51, null], "900 K": [-164, -198, -85, null]}, "b": {"300 K": [-235, -85, -22, null], "600 K": [-322, -152, -46, null], "900 K": [-253, -200, -78, null]}, "c": {"300 K": [-235, -86, -27, null], "600 K": [-325, -155, -57, null], "900 K": [-275, -208, -93, null]}}, "conductivity_over_relaxation_time_1e18_per_ohm_m_s": {"300 K": [0.2, 1.7, 9.8, null], "600 K": [0.18, 1.6, 9.2, null], "900 K": [0.38, 1.4, 7.9, null]}, "conductivity_over_relaxation_time_by_axis_1e18_per_ohm_m_s": {"a": {"300 K": [0.15, 1.3, 7.4, null], "600 K": [0.14, 1.2, 6.9, null], "900 K": [0.31, 1.0, 5.9, null]}, "b": {"300 K": [0.17, 1.5, 7.9, null], "600 K": [0.15, 1.3, 7.4, null], "900 K": [0.31, 1.1, 6.3, null]}, "c": {"300 K": [0.28, 2.4, 14, null], "600 K": [0.25, 2.2, 13, null], "900 K": [0.51, 1.9, 12, null]}}, "undoped_seebeck_coefficient_microvolt_per_K": {"300 K": -620, "600 K": -314, "900 K": -212}, "undoped_seebeck_coefficient_with_scattering_by_density_of_states_microvolt_per_K": {"300 K": -799, "600 K": -398, "900 K": -262}, "undoped_seebeck_coefficient_by_axis_microvolt_per_K": {"a": {"300 K": -343, "600 K": -164, "900 K": -106}, "b": {"300 K": -730, "600 K": -359, "900 K": -235}, "c": {"300 K": -739, "600 K": -388, "900 K": -267}}, "undoped_conductivity_over_relaxation_time_1e18_per_ohm_m_s": {"300 K": 0.00014, "600 K": 0.039, "900 K": 0.31}, "undoped_conductivity_over_relaxation_time_by_axis_1e18_per_ohm_m_s": {"a": {"300 K": 0.00013, "600 K": 0.034, "900 K": 0.27}, "b": {"300 K": 0.00011, "600 K": 0.032, "900 K": 0.25}, "c": {"300 K": 0.00019, "600 K": 0.051, "900 K": 0.41}}, "undoped_carriers_of_each_sign_per_cm3": {"300 K": 610000000000000.0, "600 K": 1.9e+17, "900 K": 1.9e+18}, "fermi_level_above_the_conduction_band_bottom_eV": {"300 K": [0.0, 0.11, 0.39, null], "600 K": [-0.06, 0.09, 0.37, null], "900 K": [-0.09, 0.04, 0.32, null]}, "conductivity_mass_in_electron_masses": {"300 K": [0.14, 0.16, 0.29, null], "600 K": [0.16, 0.18, 0.31, null], "900 K": [0.2, 0.21, 0.36, null]}, "seebeck_mass_in_electron_masses": {"300 K": [0.13, 0.14, 0.18, null], "600 K": [0.14, 0.15, 0.19, null], "900 K": [0.16, 0.16, 0.22, null]}, "highest_power_factor_over_relaxation_time_1e10_W_per_m_K2_s": {"300 K": 1.4, "600 K": 3.7, "900 K": 6.5}, "doping_at_that_power_factor_per_cm3": {"300 K": 4e+18, "600 K": 1e+19, "900 K": 3e+19}, "seebeck_coefficient_at_that_power_factor_microvolt_per_K": {"300 K": -138, "600 K": -137, "900 K": -137}, "gap_of_these_bands_eV": 0.48}, "ground_state": {"method": "r²SCAN+rVV10", "program": "dft", "energy_above_hull_meV_per_atom": 31, "magnetic_order": "none"}, "notes_on_the_results": {"notes": ["The undoped crystal's own electrons and holes change the coefficient by 10 μV/K or more up to 10¹⁸ per cm³ at 900 K, and the second set's often at heavier doping and lower temperature too. Those values hang on the gap, and on giving electrons and holes the same relaxation time. r²SCAN usually makes a gap too narrow. HSE06 gives these bands a gap of 1.05 eV.", "The bands have a gap of 0.48 eV, against a gap of 0.49 eV without spin–orbit coupling.", "Within 0.3 eV of their bottom, the conduction bands have minima at Γ (one valley).", "A null Seebeck coefficient at one doping is where the Fermi level would lie over 0.5 eV beyond the gap, which wasn't calculated."]}, "run_times": {"this_property": ["r²SCAN single point, 2 runs (12 atoms): 14 s (36 k-points) and 29 s (120 k-points) on 4 vCPUs (AMD EPYC).", "r²SCAN single point with band energies (12 atoms, 96 k-points, bands at 93 k-points): 29 s on 16 vCPUs (AMD EPYC).", "r²SCAN single point with band energies (12 atoms, 96 k-points, bands at 8 k-points): 24 s on 4 vCPUs (AMD EPYC).", "r²SCAN+SOC single point with band energies, 4 runs (12 atoms, 72 k-points): from 34 s (bands at 4 k-points) to 88 s (bands at 105 k-points) on 16 vCPUs (AMD EPYC), summing to 3.5 min.", "BoltzTraP2, band interpolation and Boltzmann transport (12 atoms, 16 bands, 141 irreducible k-points): 9 s on 4 vCPUs (Intel Xeon).", "BoltzTraP2, band interpolation and search for valleys (12 atoms, 16 bands, 141 irreducible k-points): 9 s on 4 vCPUs (Intel Xeon).", "Together these used 69 vCPU-minutes."]}}